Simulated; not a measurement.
{"formula": "Ag6ZnAl3", "space_group": "P2_1/m", "property": "electric field gradients and quadrupole couplings", "method": {"name": "r²SCAN", "program": "dft", "known_error": "In our tests on 74 crystals, 83 quadrupole couplings of various elements lay typically 10% from the measured ones, and within 25% four times in five, though small ones can be far off."}, "notes": ["The gradients are for atoms at rest. Vzz is the tensor's principal value of largest size. A coupling is the size of eQVzz/h, for the isotope's tabulated quadrupole moment Q (Stone, IAEA, INDC(NDS)-0833, 2021). A site's number counts its element's sites in the structure's order."], "caution": "Some of these results are doubtful; see the notes after them.", "values": {"sites": {"Ag1": {"Vzz_1e21_V_per_m2": -1.91, "asymmetry": 0.08}, "Ag2": {"Vzz_1e21_V_per_m2": 1.08, "asymmetry": 0.79}, "Ag3": {"Vzz_1e21_V_per_m2": 0.94, "asymmetry": 0.7}, "Ag4": {"Vzz_1e21_V_per_m2": -1.47, "asymmetry": 0.67}, "Ag5": {"Vzz_1e21_V_per_m2": -1.64, "asymmetry": 0.04}, "Ag6": {"Vzz_1e21_V_per_m2": -1.98, "asymmetry": 0.51}, "Zn": {"Vzz_1e21_V_per_m2": 0.67, "asymmetry": 0.37, "isotope": "67Zn", "quadrupole_coupling_size_MHz": 1.96, "highest_NQR_line_MHz": 0.574}, "Al1": {"Vzz_1e21_V_per_m2": 0.48, "asymmetry": 0.79, "Vzz_axis": "along its bonds to Al and Zn", "isotope": "27Al", "quadrupole_coupling_size_MHz": 1.72, "highest_NQR_line_MHz": 0.47}, "Al2": {"Vzz_1e21_V_per_m2": -0.39, "asymmetry": 0.67, "Vzz_axis": "at 73° to its shortest bond (to Ag)", "isotope": "27Al", "quadrupole_coupling_size_MHz": 1.37, "highest_NQR_line_MHz": 0.384}, "Al3": {"Vzz_1e21_V_per_m2": 0.1, "asymmetry": 0.42, "Vzz_axis": "at 74° to its shortest bond (to Ag)", "isotope": "27Al", "quadrupole_coupling_size_MHz": 0.342, "highest_NQR_line_MHz": 0.099}}}, "structure": {"cell": {"a": 7.561, "b": 4.597, "c": 9.9, "beta": 108.71}, "sites": [["Ag", "2e", 0.016, 0.25, 0.1714], ["Ag", "2e", 0.194, 0.25, 0.9627], ["Ag", "2e", 0.1936, 0.25, 0.4695], ["Ag", "2e", 0.5982, 0.25, 0.0681], ["Ag", "2e", 0.598, 0.25, 0.5819], ["Ag", "2e", 0.7898, 0.25, 0.3617], ["Zn", "2e", 0.997, 0.25, 0.6625], ["Al", "2e", 0.3929, 0.25, 0.7701], ["Al", "2e", 0.4017, 0.25, 0.2705], ["Al", "2e", 0.8013, 0.25, 0.8726]], "relaxed_in": "r²SCAN", "starting_structure": "a calculated one from the Alexandria database"}, "ground_state": {"method": "r²SCAN", "program": "dft", "energy_above_hull_meV_per_atom": 19, "magnetic_order": "none"}, "notes_on_the_results": {"notes": ["At Al1, a coarser mesh of k-points changes the gradient by 12%.", "At Al2, a coarser mesh of k-points changes the gradient by 8%.", "At Al3, a coarser mesh of k-points changes the gradient by 23%.", "By Löwdin's projections, Al1's p orbital along the axis of Vzz holds 0.88 electrons, and the two across it 0.93 each on average; Al2's p orbital along the axis of Vzz holds 0.92 electrons, and the two across it 0.84 each on average; Al3's p orbital along the axis of Vzz holds 0.85 electrons, and the two across it 0.91 each on average. These counts move charge from anions to cations, so they compare only between sites with like neighbours, and to about 0.03 electron. In our tests an imbalance of under 0.2 electron followed the gradient poorly.", "At Ag1, Ag2, Ag3, Ag4, Ag5, Ag6 and Zn, a coarser mesh of k-points may change the gradient by up to a quarter, or by 0.04 × 10²¹ V/m² where it is small."]}, "run_times": {"this_property": ["r²SCAN single point with electric field gradients, 2 runs (20 atoms): 32 s (270 k-points) and 69 s (600 k-points) on 16 vCPUs (Intel Xeon).", "r²SCAN single point (20 atoms, 270 k-points): 50 s on 16 vCPUs (Intel Xeon).", "Together these used 40 vCPU-minutes."]}}